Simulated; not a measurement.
{"formula": "Ba4Sb2SiSe11", "space_group": "Cmc2_1", "property": "lattice thermal conductivity", "of": {"temperature_K": 300}, "method": {"name": "harmonic phonons by finite displacements in r²SCAN+rVV10", "program": "Our DFT code for the forces and phonopy 4.13 for the interpolation, with our own scripts for the force constants and sums", "known_error": "In our tests of r²SCAN, 11 of 136 crystals with a measured structure had an imaginary mode, and in 7 crystals whose lowest mode was at 20i to 73i cm⁻¹, VASP's lay within 9 cm⁻¹ of it."}, "notes": ["Wavevectors q are in the reciprocal axes of the conventional cell. After ≡ comes the shortest equivalent one.", "The values leave out spin–orbit coupling.", "The remaining notes are on the crystal's structure and ground state.", "The gap in r²SCAN+rVV10 is typically 20 to 30% too narrow, by our tests."], "values": {"conductivity_W_per_m_K": null}, "structure": {"cell": {"a": 9.426, "b": 25.614, "c": 8.781}, "sites": [["Ba", "8b", 0.2456, 0.0384, 0], ["Ba", "8b", 0.247, 0.2904, 0.2633], ["Sb", "4a", 0, 0.1489, 0.3315], ["Sb", "4a", 0, 0.3551, 0.8311], ["Si", "4a", 0, 0.4206, 0.1725], ["Se", "4a", 0, 0.0299, 0.2838], ["Se", "4a", 0, 0.0538, 0.6553], ["Se", "4a", 0, 0.1162, 0.8557], ["Se", "4a", 0, 0.2335, 0.4911], ["Se", "4a", 0, 0.268, 0.9726], ["Se", "4a", 0, 0.3753, 0.3922], ["Se", "4a", 0, 0.4941, 0.7445], ["Se", "8b", 0.191, 0.4003, 0.0245], ["Se", "8b", 0.2179, 0.164, 0.1578]], "relaxed_in": "r²SCAN+rVV10", "starting_structure": "a calculated one from the Materials Project"}, "ground_state": {"method": "r²SCAN+rVV10", "program": "our DFT code", "energy_above_hull_meV_per_atom": 0, "magnetic_order": "none"}, "notes_on_the_results": {"notes": ["No conductivity was calculated, since the Boltzmann equation needs every phonon to be real.", "There are imaginary modes at 2 of the 6 wavevectors that were calculated. The lowest calculated mode is 12i cm⁻¹ at the zone-boundary point q = (1, 0, 0) ≡ (0, 1, 0). It has 74% of its kinetic energy on Se, 14% on Ba and 11% on Sb, and moves the atoms mostly along a. Se moves furthest. So the crystal would probably distort at 0 K, unless zero-point motion prevents it. Heat can make such a structure stable, which harmonic phonons can't show."]}, "run_times": {"this_property": ["Our DFT code, r²SCAN+rVV10 single point, 269 runs: from 39 s (36 atoms, 48 k-points) to 6.3 min (72 atoms, 24 k-points) on 16 vCPUs, summing to 9.0 h.", "Our DFT code, r²SCAN DFPT permittivity and Born charges with their ground state (36 atoms, 24 k-points, 64-point k-mesh for the density and further k-points of its own for the field's response): 12 min on 16 vCPUs (Intel Xeon).", "phonopy, phonon spectrum and thermal properties from given force constants (36 atoms): 19 s on 4 vCPUs (Intel Xeon).", "phonopy, phonon density of states from given force constants (36 atoms): 3 s on 4 vCPUs (Intel Xeon).", "Together these used 148 vCPU-hours."]}}